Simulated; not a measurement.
{"material": "amorphous SiO₂/largely crystalline HfO₂ with an oxide layer of 50% Al and 50% Ga", "family": "dipole layers between amorphous silica and largely crystalline hafnia", "design": {"dopant": "Ga", "codopant": "Al", "share": 50}, "added_cations_1e14_per_cm2": {"Al": 3.63, "Ga": 3.63}, "method": "Learned potentials made this structure. NEP89 quenched the two films, and PET-MAD relaxed them, and then, with every mass set to 25 u, melted the middle of the stack at 5000 K, held it at 3200 K for 4.5 ps, cooled it to 1400 K in 9 ps and then to 100 K, and relaxed it. r²SCAN at 500 eV (PAW, Γ point, dipole correction) then relaxed it for up to 12 steps, towards 0.12 eV/Å. Atoms tagged 0 stayed where the potentials put them, and those tagged 2 moved as one body. The undoped stacks' and crystalline oxides' values were calculated beforehand in the DFT code, with the same PAW files. A threshold shift is the vacuum step of a blank, which is the same stack with a layer of HfO₂, less this stack's.", "check_against_measurements": "This method missed its check: for six elements, differences between mean shifts were 0.32 V off, where 0.25 was allowed and predicting no change gives 0.44. That supports a large change's direction, and not its size. The other quantities are unchecked. Measured with Al alone, in other stacks: +40 mV for each 10¹⁴/cm² (Suarez-Segovia et al., IEEE Electron Device Letters), and +0.12 V for 0.56 nm of its oxide (Zheng et al., IEEE Transactions on Electron Devices, 2022). No measured shift was compared for Ga.", "limits": "There is no silicon channel, gate metal or fixed charge, and the layer was put at the interface by hand. The potentials have no explicit long-range electrostatics. PET-MAD's energies favour large dipoles more than r²SCAN's do, so it probably exaggerates differences between layers. The slab's free faces can set its gap. The melt's height is fixed by an assumed volume for each oxide, which the added thickness mostly repeats.", "note": "This is one small glass. Its step scatters from glass to glass by 0.6 to 1.2 V, depending on the layer, so only the mean of many is a prediction. A state's shares are as the DFT code divides it among the atoms, and another division would give other shares.", "zero_of_the_shifts": "The blank only adds HfO₂ to HfO₂, which should shift nothing, yet its vacuum step lies 0.26 ± 0.05 V from that of the stack with no layer, for an unknown cause. So the zero of these shifts is unsure by about that much, and those from the blank were mostly more negative than the measured ones.", "threshold_shift_of_all_cells_V": {"mean": 0.173, "standard_error": 0.076, "cells": 128, "mean_from_the_stack_with_no_layer": 0.437}, "r2SCAN": {"vacuum_step_hafnia_less_silica_eV": -2.86, "slab_gap_eV": 3.212, "highest_filled_state_shares": {"O": 0.96, "Si": 0.03, "Hf": 0.0, "Ga": 0.01, "Al": 0.0}, "lowest_empty_state_shares": {"O": 0.38, "Si": 0.0, "Hf": 0.62, "Ga": 0.0, "Al": 0.0}, "threshold_shift_V": 1.508, "largest_force_left_eV_per_angstrom": 0.09, "dopants": {"Al": {"effective_coordination_number": 4.49, "oxygen_bond_angstrom": 1.812, "share_of_its_oxygens_on_Si": 0.31, "share_of_its_oxygens_on_Hf": 0.62}, "Ga": {"effective_coordination_number": 4.06, "oxygen_bond_angstrom": 1.852, "share_of_its_oxygens_on_Si": 0.41, "share_of_its_oxygens_on_Hf": 0.59}}, "Si_O_Si_bridges": 42, "oxygens_on_one_Si": 12, "O_O_bonds": 0}, "structure_from_the_learned_potentials": {"cell_angstrom": [10.5, 10.5, 28.0], "elements": "O O O O Si O O Si O Si O Si O O O O O Si Si O O Si Si Si O Si O O O Si O O O Si Si O O O Si O Si O O Si O Si O O Si O O O O O Si O O O O O O Si O Si Si O O O Si O O Si O O Hf O O O O O Hf O Hf Hf O O O Hf Hf O Hf Hf O O Hf Hf O O O O O O O O O Hf O O Hf Hf O O O O O O O Hf O O O Hf Hf Hf O Hf Hf O O O Hf O O O Hf O O O Hf O Hf O Hf O O Ga O O O Al O O Al Al O Ga Ga O O Al O O O Ga", "tags": "11101010110011101010101001111111010100000111000000000001100111001111000111221212221211212222211111112212122121221211212111211122221221122111212211111111111111111111", "positions_angstrom": [[0.782, 6.491, 15.997], [7.544, 7.886, 9.67], [1.024, 5.178, 13.699], [5.884, 2.443, 5.312], [1.225, 6.231, 12.447], [0.564, 1.267, 5.227], [6.503, 1.167, 13.27], [8.22, 1.629, 8.112], [9.145, 6.111, 9.002], [2.143, 5.509, 9.89], [4.979, 0.571, 7.078], [3.121, 4.092, 7.495], [2.804, 0.064, 10.978], [0.794, 9.363, 9.658], [10.4, 6.358, 11.494], [8.508, 2.124, 5.073], [8.923, 1.942, 12.054], [9.2, 8.319, 5.689], [1.774, 8.448, 8.768], [8.0, 7.351, 5.083], [5.31, 0.541, 9.76], [5.835, 0.018, 8.331], [6.382, 7.544, 10.783], [1.862, 1.843, 8.589], [3.276, 1.653, 5.443], [4.535, 8.035, 8.679], [8.24, 2.089, 9.628], [3.266, 4.888, 8.916], [9.304, 4.929, 15.14], [0.469, 5.106, 15.2], [0.765, 4.686, 9.687], [1.805, 6.997, 9.418], [7.012, 6.582, 7.36], [9.904, 5.409, 10.232], [3.934, 6.487, 5.982], [3.284, 9.02, 8.932], [9.583, 1.3, 7.309], [5.411, 6.386, 5.288], [4.66, 1.943, 6.262], [0.157, 7.94, 5.04], [6.974, 6.236, 5.759], [0.523, 10.34, 12.13], [3.247, 2.044, 9.41], [8.189, 2.924, 11.029], [1.915, 0.639, 7.498], [9.534, 1.0, 5.706], [1.792, 3.168, 7.627], [2.84, 7.321, 5.123], [8.152, 7.243, 8.321], [7.395, 0.229, 7.924], [2.162, 9.77, 5.237], [4.149, 7.168, 7.424], [7.429, 4.682, 5.441], [3.195, 5.057, 6.207], [1.643, 8.293, 5.62], [4.411, 1.869, 11.814], [4.994, 7.196, 9.966], [9.048, 9.944, 5.438], [7.467, 2.858, 7.354], [9.036, 4.272, 10.892], [2.428, 5.619, 11.501], [5.124, 2.133, 13.228], [4.41, 3.12, 7.351], [1.981, 0.748, 5.852], [3.966, 1.098, 10.497], [0.83, 1.424, 9.794], [5.753, 8.938, 8.2], [0.062, 8.87, 14.855], [7.337, 3.072, 5.746], [9.196, 7.953, 7.292], [1.437, 8.235, 7.217], [1.186, 0.075, 10.681], [4.888, 8.96, 16.942], [9.417, 8.496, 17.392], [2.171, 0.498, 22.532], [0.419, 6.896, 22.956], [0.408, 0.539, 18.516], [2.175, 9.744, 20.948], [5.195, 3.678, 13.605], [5.672, 9.752, 20.944], [9.17, 0.499, 22.53], [5.672, 7.225, 21.145], [8.894, 9.888, 18.784], [5.671, 0.501, 22.529], [7.304, 8.657, 19.262], [3.316, 7.101, 15.277], [5.671, 1.975, 21.139], [7.083, 1.988, 17.628], [7.422, 8.338, 21.428], [7.422, 4.456, 22.901], [5.671, 5.751, 22.533], [0.423, 3.084, 21.43], [3.923, 4.455, 22.905], [0.543, 3.349, 19.291], [5.146, 7.425, 15.523], [0.945, 2.192, 17.552], [6.717, 6.283, 11.692], [3.875, 8.633, 19.359], [1.851, 8.538, 17.176], [7.967, 5.618, 17.96], [0.421, 4.454, 22.901], [9.172, 7.22, 21.135], [8.198, 0.207, 16.932], [7.424, 6.898, 22.955], [7.232, 0.702, 19.155], [7.422, 3.088, 21.427], [2.171, 7.217, 21.142], [6.757, 3.419, 11.565], [3.92, 8.336, 21.432], [9.232, 4.407, 18.849], [7.422, 9.706, 22.903], [0.42, 9.704, 22.899], [7.466, 3.45, 19.282], [2.172, 1.967, 21.14], [3.903, 0.675, 19.179], [2.391, 9.609, 14.618], [3.919, 6.897, 22.96], [7.442, 5.641, 15.88], [9.173, 1.97, 21.14], [5.677, 5.965, 16.957], [5.38, 0.948, 17.066], [2.16, 4.883, 18.971], [3.921, 3.088, 21.43], [3.968, 10.4, 15.534], [6.205, 5.945, 14.353], [2.222, 9.795, 18.772], [2.171, 5.748, 22.534], [5.671, 4.503, 20.946], [3.921, 1.647, 22.956], [3.923, 9.705, 22.905], [5.838, 4.971, 18.692], [7.42, 1.649, 22.954], [9.169, 9.748, 20.945], [2.698, 3.176, 18.087], [5.517, 9.781, 18.76], [9.172, 4.497, 20.944], [0.421, 1.645, 22.959], [0.395, 5.824, 18.586], [8.741, 9.245, 15.58], [5.286, 3.17, 18.129], [9.171, 5.75, 22.527], [7.296, 3.49, 16.109], [0.422, 8.333, 21.427], [2.174, 4.496, 20.949], [7.535, 7.687, 15.679], [0.386, 7.509, 17.797], [4.23, 1.423, 14.401], [1.531, 7.663, 13.123], [9.343, 2.773, 17.511], [8.351, 1.113, 13.393], [5.251, 9.198, 14.411], [9.287, 1.561, 14.785], [4.006, 1.894, 17.885], [1.053, 9.34, 13.423], [2.625, 0.906, 16.993], [6.392, 9.73, 13.108], [9.08, 3.091, 15.618], [0.52, 8.584, 19.386], [0.793, 3.705, 16.013], [1.785, 7.975, 15.405], [8.156, 9.854, 13.694], [6.133, 8.919, 11.58], [3.959, 5.551, 19.053], [6.184, 4.852, 12.634]]}, "structure_after_r2SCAN": {"cell_angstrom": [10.5, 10.5, 28.0], "elements": "O O O O Si O O Si O Si O Si O O O O O Si Si O O Si Si Si O Si O O O Si O O O Si Si O O O Si O Si O O Si O Si O O Si O O O O O Si O O O O O O Si O Si Si O O O Si O O Si O O Hf O O O O O Hf O Hf Hf O O O Hf Hf O Hf Hf O O Hf Hf O O O O O O O O O Hf O O Hf Hf O O O O O O O Hf O O O Hf Hf Hf O Hf Hf O O O Hf O O O Hf O O O Hf O Hf O Hf O O Ga O O O Al O O Al Al O Ga Ga O O Al O O O Ga", "tags": "11101010110011101010101001111111010100000111000000000001100111001111000111221212221211212222211111112212122121221211212111211122221221122111212211111111111111111111", "positions_angstrom": [[0.826, 6.404, 15.909], [7.532, 7.87, 9.671], [1.096, 5.029, 13.674], [5.884, 2.443, 5.312], [1.267, 6.127, 12.455], [0.564, 1.267, 5.227], [6.583, 1.089, 13.235], [8.22, 1.629, 8.112], [9.171, 6.136, 9.018], [2.175, 5.513, 9.878], [4.979, 0.571, 7.078], [3.121, 4.092, 7.495], [2.782, 0.043, 10.982], [0.785, 9.35, 9.64], [10.43, 6.3, 11.535], [8.508, 2.124, 5.073], [8.986, 1.966, 12.071], [9.2, 8.319, 5.689], [1.787, 8.451, 8.758], [8.0, 7.351, 5.083], [5.304, 0.527, 9.764], [5.835, 0.018, 8.331], [6.348, 7.5, 10.744], [1.862, 1.843, 8.589], [3.276, 1.653, 5.443], [4.531, 8.046, 8.664], [8.28, 2.043, 9.64], [3.29, 4.881, 8.916], [9.436, 4.711, 15.162], [0.596, 4.955, 15.197], [0.789, 4.7, 9.679], [1.842, 7.013, 9.447], [7.012, 6.582, 7.36], [9.926, 5.406, 10.227], [3.934, 6.487, 5.982], [3.288, 9.044, 8.915], [9.583, 1.3, 7.309], [5.411, 6.386, 5.288], [4.66, 1.943, 6.262], [0.157, 7.94, 5.04], [6.974, 6.236, 5.759], [0.506, 10.281, 12.11], [3.237, 2.042, 9.436], [8.234, 2.902, 11.011], [1.915, 0.639, 7.498], [9.534, 1.0, 5.706], [1.792, 3.168, 7.627], [2.84, 7.321, 5.123], [8.152, 7.243, 8.321], [7.395, 0.229, 7.924], [2.162, 9.77, 5.237], [4.149, 7.168, 7.424], [7.429, 4.682, 5.441], [3.195, 5.057, 6.207], [1.643, 8.293, 5.62], [4.426, 1.779, 11.841], [4.96, 7.174, 9.939], [9.048, 9.944, 5.438], [7.467, 2.858, 7.354], [9.046, 4.264, 10.862], [2.474, 5.582, 11.494], [5.185, 2.042, 13.225], [4.41, 3.12, 7.351], [1.981, 0.748, 5.852], [3.957, 1.067, 10.496], [0.822, 1.417, 9.792], [5.761, 8.938, 8.204], [0.133, 8.838, 14.807], [7.337, 3.072, 5.746], [9.196, 7.953, 7.292], [1.437, 8.235, 7.217], [1.171, 0.06, 10.658], [4.98, 8.761, 16.871], [9.5, 8.361, 17.297], [2.244, 0.33, 22.424], [0.491, 6.729, 22.848], [0.456, 0.384, 18.44], [2.247, 9.577, 20.84], [5.236, 3.588, 13.588], [5.745, 9.584, 20.837], [9.243, 0.331, 22.422], [5.744, 7.057, 21.037], [8.987, 9.744, 18.688], [5.744, 0.334, 22.421], [7.383, 8.49, 19.166], [3.399, 6.979, 15.176], [5.744, 1.807, 21.031], [7.134, 1.808, 17.558], [7.495, 8.171, 21.32], [7.495, 4.289, 22.794], [5.744, 5.584, 22.425], [0.496, 2.916, 21.322], [3.995, 4.288, 22.797], [0.599, 3.19, 19.199], [5.228, 7.257, 15.434], [1.038, 2.024, 17.473], [6.67, 6.231, 11.65], [3.948, 8.44, 19.256], [1.933, 8.412, 17.052], [8.035, 5.466, 17.88], [0.494, 4.286, 22.794], [9.245, 7.052, 21.028], [8.236, 0.049, 16.844], [7.497, 6.731, 22.847], [7.344, 0.553, 19.094], [7.495, 2.921, 21.32], [2.244, 7.05, 21.034], [6.786, 3.361, 11.539], [3.993, 8.169, 21.324], [9.313, 4.253, 18.734], [7.494, 9.539, 22.795], [0.493, 9.536, 22.791], [7.546, 3.292, 19.177], [2.244, 1.8, 21.033], [3.991, 0.468, 19.108], [2.481, 9.51, 14.508], [3.992, 6.729, 22.852], [7.534, 5.482, 15.8], [9.245, 1.803, 21.033], [5.758, 5.782, 16.855], [5.458, 0.738, 17.02], [2.228, 4.7, 18.845], [3.994, 2.92, 21.322], [4.056, 10.233, 15.472], [6.308, 5.805, 14.276], [2.308, 9.619, 18.659], [2.244, 5.58, 22.426], [5.744, 4.335, 20.839], [3.993, 1.48, 22.848], [3.995, 9.538, 22.797], [5.908, 4.781, 18.581], [7.493, 1.481, 22.846], [9.242, 9.58, 20.837], [2.793, 2.918, 18.165], [5.6, 9.59, 18.661], [9.245, 4.329, 20.836], [0.494, 1.478, 22.852], [0.461, 5.674, 18.499], [8.804, 9.111, 15.492], [5.352, 2.973, 18.053], [9.244, 5.582, 22.42], [7.325, 3.305, 16.032], [0.495, 8.166, 21.319], [2.246, 4.328, 20.841], [7.669, 7.501, 15.587], [0.474, 7.357, 17.665], [4.344, 1.302, 14.422], [1.551, 7.548, 13.191], [9.447, 2.628, 17.387], [8.451, 0.987, 13.318], [5.354, 9.062, 14.37], [9.411, 1.38, 14.726], [4.085, 1.688, 17.83], [1.105, 9.281, 13.367], [2.699, 0.724, 16.937], [6.435, 9.667, 13.046], [9.069, 2.898, 15.533], [0.609, 8.411, 19.278], [1.077, 3.674, 16.097], [1.86, 7.844, 15.25], [8.209, 9.734, 13.609], [6.087, 8.877, 11.537], [4.028, 5.351, 18.944], [6.205, 4.775, 12.589]]}, "run_times": ["melt and quench of 2 cells with the learned potential PET-MAD, 64 runs (164 atoms): 2,013 to 5,082 s each on 4 vCPUs (AMD EPYC, Intel Xeon).", "r²SCAN relaxation, 128 runs (164 atoms): 107 to 628 s each on 16 vCPUs (AMD EPYC, Intel Xeon).", "HSE06 single point, 4 runs (164 atoms): 346 to 918 s each on 16 vCPUs (AMD EPYC, Intel Xeon)."]}